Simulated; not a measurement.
{"formula": "GeO", "space_group": "Pbcm", "property": "large polarons", "method": {"name": "r²SCAN+rVV10, by Fröhlich's model and Feynman's solution of it, from the band masses, the Born charges and the vibrations at Γ, with the response to a field in r²SCAN", "program": "dft", "known_error": "In our tests on six simple semiconductors and halides, the electrons' coupling lay within 20% of the value that follows from measurements in five (listed by Devreese, arXiv:cond-mat/0004497) and was half of it in CuCl (whose measured phonon we took from memory), and holes, edges of d or f bands and compounds of Pb, Bi or Po weren't tested."}, "notes": ["Masses are in electron masses, at the polar phonons' energy from each band edge, and α is the Fröhlich coupling. The model leaves out short-range forces, which can trap a carrier whatever its α.", "Here k is in the reciprocal vectors of the cell that is given.", "The remaining notes are on the crystal's structure and ground state.", "The gap in r²SCAN+rVV10 is typically 20 to 30% too narrow, by our tests."], "caution": "Some of these results are doubtful; see the notes after them.", "structure": {"cell": {"a": 5.424, "b": 5.008, "c": 4.371}, "sites": [["Ge", "4d", 0.2164, 0.0269, 0.25], ["O", "4d", 0.1161, 0.3957, 0.25]], "relaxed_in": "r²SCAN+rVV10", "starting_structure": "a guess, made by putting other elements into another crystal's structure, and relaxing or resizing it with learned potentials"}, "values": {"electron_frohlich_coupling": null, "electron_polaron_binding_meV": null, "electron_polaron_mass_m_e": null, "hole_frohlich_coupling": null, "hole_polaron_binding_meV": null, "hole_polaron_mass_m_e": null, "mean_longitudinal_polar_phonon_meV": null}, "ground_state": {"method": "r²SCAN+rVV10", "program": "dft", "energy_above_hull_meV_per_atom": 278, "magnetic_order": "none"}, "notes_on_the_results": {"notes": ["A vibration at Γ is imaginary, at 260i cm⁻¹, so the crystal would distort. That vibration's kinetic energy is 82% O and 18% Ge.", "ε∞ is 5.62. What follows is for the undistorted crystal, and leaves out any vibration that stays imaginary with the long wave's own field. By the others, 1/ε∞ − 1/ε₀, as a mean over directions, is 0.312, which is over 1/ε∞, as it can be only in an unstable crystal. The longitudinal polar modes that screen most lie between 3 and 77 meV. One mean stands for them only roughly. Of all this, only ε∞ counts as a value.", "Electrons, at a point near k = (0.5, 0.47, 0.34): the conductivity mass is 0.58, and α uses ⟨√m⟩² = 0.71, over 2 bands. Summed over the polar modes, α is 7.75, and with a mean phonon of 17 meV the length √(ħ/2mω) is 17.8 Å. The polaron is bound by 158 meV, and its mass is 270. With the band's anisotropy, the coupling is taken to add to the polaron's mass as α = 13.28 would in a round band. The bands' mixing, which is left out, would make the polaron heavier. By direction and band, the masses run from about 0.32 to 3.3 or more, so one mass stands for them only roughly. The polaron's binding and mass are unsure, since so strongly coupled a carrier may well trap itself and hop, which a large polaron's model doesn't describe. None of these numbers for the electrons counts as a value, since the crystal would distort.", "Holes, at a point near k = (0, 0.11, 0): the conductivity mass is 1.7, and α uses ⟨√m⟩² = 1.9. Summed over the polar modes, α is 14.78, and with a mean phonon of 16 meV the length √(ħ/2mω) is 11.2 Å. The polaron is bound by 429 meV, and its mass is 2300. With the band's anisotropy, the coupling is taken to add to the polaron's mass as α = 17.00 would in a round band. By direction and band, the masses run from about 0.92 to 3.6 or more, so one mass stands for them only roughly. The polaron's binding and mass are unsure, since so strongly coupled a carrier may well trap itself and hop, which a large polaron's model doesn't describe. None of these numbers for the holes counts as a value, since the crystal would distort.", "The remaining notes are on the crystal's structure and ground state.", "Another structure of this formula, one built by analogy with a form of PbO, in space group Pca2_1, lies 108 meV per atom below the crystal."]}, "run_times": {"this_property": ["r²SCAN+rVV10 finite-difference Γ-point phonons with their ground state (8 atoms, 72 k-points): 25 s on 16 vCPUs (Intel Xeon).", "r²SCAN DFPT permittivity and Born charges with their ground state (8 atoms, 72 k-points, further k-points of its own for the field's response): 20 s on 4 vCPUs (AMD EPYC).", "r²SCAN+rVV10 single point with band energies (8 atoms, 72 k-points, bands at 204 k-points): 7 s on 16 vCPUs (Intel Xeon).", "r²SCAN+rVV10 single point with band energies, 4 runs (8 atoms, 72 k-points): from 6 s (bands at 1 k-point) to 12 s (bands at 99 k-points) on 4 vCPUs (Intel Xeon), summing to 32 s.", "Together these used 12 vCPU-minutes."]}}